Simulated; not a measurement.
{"formula": "Na2Pb3HfS6", "space_group": "C2/m", "property": "orbital make-up of the electronic states", "method": {"name": "r²SCAN, with Löwdin's projections of the states", "program": "our DFT code", "known_error": "In our tests on 61 crystals, our DFT code and VASP agreed within 0.05 eV on a centre and 1 point on a share nine times in ten, but another choice of orbitals often changes a share by 10 to 60% of itself, and typically moves a centre by 0.1 eV, or by 0.3 for an early metal's d and 0.7 for a metal's p."}, "notes": ["Our DFT code projects the states on free atoms' orbitals, made orthogonal by Löwdin's method, and our own script averages over energy, so counts and shares are approximate.", "A shell's centre is the mean energy of the middle 80% of its filled states, over all its element's atoms, and its marks are the means around their 10% and 90% points. Its count includes its share of the bonds, so a formally empty shell has one too.", "Energies are from the valence-band top, and states are counted down to −17 eV. A shell may have gaps between its marks, so its centre is a mean and needn't be a level. Weight in a distant band can pull a mark far out, and the centre too.", "The shares of the highest filled and the lowest empty state are means over any states that are degenerate with them. Those within 0.3 eV can differ, since a flatter band nearby can outweigh that state.", "The rest of the states lies in shells that aren't named, such as most elements' outer s, or in no orbital, as between the atoms. Most metals' empty p shells aren't projected on, so their neighbours' counts and shares take in part of that weight.", "These states are calculated without spin–orbit coupling, which would split Hf 5d and Pb 6p.", "The remaining notes are on the crystal's structure and ground state.", "Without spin–orbit coupling, the gap in r²SCAN of a compound of Pb, Bi or Po can be far wider than the real one, as it is in PbTe and Bi₂Te₃.", "With spin–orbit coupling a gap in r²SCAN is usually too narrow, so it needn't be nearer the real one than the gap without."], "values": {"filled_shells": {"Pb 6s": {"electrons_per_atom": 1.9, "centre_eV": -7.26, "lower_mark_eV": -9.7, "upper_mark_eV": -1.5}, "Pb 6p": {"electrons_per_atom": 1.5, "centre_eV": null, "lower_mark_eV": null, "upper_mark_eV": -1.9}, "Hf 5d": {"electrons_per_atom": 2.5, "centre_eV": null, "lower_mark_eV": null, "upper_mark_eV": -1.6}, "S 3p": {"electrons_per_atom": 4.8, "centre_eV": -2.62, "lower_mark_eV": -4.7, "upper_mark_eV": -1.2}}, "shares_within_0.3_eV_of_the_valence_band_top_percent": {"S 3p": 78, "Pb 6s": 16, "Pb 6p": 2, "Hf 5d": 2, "the rest": 2}, "shares_within_0.3_eV_of_the_conduction_band_bottom_percent": {"Pb 6p": 46, "Hf 5d": 27, "S 3p": 10, "the rest": 18}, "shares_of_the_highest_filled_state_percent": {"S 3p": 80, "Pb 6s": 17, "Pb 6p": 1, "the rest": 2}, "shares_of_the_lowest_empty_state_percent": {"Hf 5d": 42, "Pb 6p": 37, "S 3p": 6, "the rest": 16}}, "structure": {"cell": {"a": 7.09, "b": 12.23, "c": 6.997, "beta": 108.92}, "sites": [["Na", "4g", 0, 0.1683, 0], ["Pb", "2c", 0, 0, 0.5], ["Pb", "4h", 0, 0.3348, 0.5], ["Hf", "2b", 0, 0.5, 0], ["S", "4i", 0.2789, 0, 0.2377], ["S", "8j", 0.2239, 0.3518, 0.2185]], "relaxed_in": "r²SCAN", "starting_structure": "a calculated one from the Alexandria database"}, "ground_state": {"method": "r²SCAN", "program": "our DFT code", "energy_above_hull_meV_per_atom": 34, "magnetic_order": "none"}, "notes_on_the_results": {"notes": ["Part of Pb 6p lies far down, among the s bands, which pull its lower mark down to −12.6 eV, and can pull its centre too, which comes out at −4.61 eV, so neither is given as a value.", "Part of Hf 5d lies far down, among the s bands, which pull its lower mark down to −11.8 eV, and can pull its centre too, which comes out at −4.01 eV, so neither is given as a value."]}, "run_times": {"this_property": ["Our DFT code, r²SCAN single point with density of states (12 atoms, 100 k-points, 900-point k-mesh for the density of states): 62 s on 16 vCPUs (Intel Xeon)."]}}